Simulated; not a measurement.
{"formula": "CrN", "space_group": "P-6m2", "property": "pair of antisites", "of": {"defect": "Cr and N on each other's sites", "ends_as": "another defect, in which an exchanged atom lies far from the site that it was given", "charge": 0}, "method": {"name": "r²SCAN supercell, relaxed in a fixed cell", "program": "dft", "known_error": "It wasn't checked against measurement; in our tests larger cells changed it by up to 0.52 eV, and may change it by more where the two atoms aren't neighbours or leave their sites."}, "notes": ["Two nearby atoms of unlike elements, from among Cr and N, were exchanged in an antiferromagnetic supercell of 80 atoms that repeats every 9.6 Å, and all atoms were relaxed in the fixed cell.", "The remaining notes are on the crystal's structure and ground state.", "r²SCAN can give a metal moments that are too large, or that the real one lacks, and can choose the wrong order."], "caution": "Some of these results are doubtful; see the notes after them.", "structure": {"cell": {"a": 2.745, "c": 2.6}, "sites": [["Cr", "1a", 0, 0, 0], ["N", "1d", "1/3", "2/3", 0.5]], "relaxed_in": "r²SCAN", "starting_structure": "a calculated one from the Alexandria database"}, "values": {"energy_to_exchange_two_nearby_atoms_eV": 8.99}, "ground_state": {"method": "r²SCAN", "program": "dft", "energy_above_hull_meV_per_atom": 333, "magnetic_order": "antiferromagnetic"}, "notes_on_the_results": {"notes": ["Those differ slightly, which adds to the error of any difference between the runs, and can by itself fail a check.", "The cheapest pair that stays exchanged is Cr–N (3.33 Å), whose exchange takes 8.99 eV.", "The exchanged N ends 1.8 Å from the site that it was given, so the energy is that of what the swap turns into, and not of a plain pair of antisites. The distances that shorten by 0.4 Å or more, to under 3.6 Å, are 2 Cr–N from 2.60 to 1.96 Å, 1 Cr–N from 3.33 to 1.95 Å, 1 N–N from 2.05 to 1.32 Å, 1 Cr–N from 3.76 to 2.01 Å, 1 Cr–N from 2.72 to 2.08 Å, 1 Cr–Cr from 4.21 to 3.58 Å and 8 more, which may include new bonds. One N atom moves by 1.8 Å.", "The exchanged atoms' moments: Cr −1.1 μB, against −1.8 on its own site. Each is counted in a sphere whose size follows the atom's shortest bond, so part of a change can come from that. It has a net moment of 1.91 μB.", "A learned potential (PET-OMat) gave DFT its first guesses. It also pushed the atoms around this pair to look for other minima, and the lowest that it reached in that way led DFT to a higher form. Also relaxed: Cr–N (3.46 Å) from its first guess, 0.47 eV higher; Cr–N (3.33 Å) from a pushed guess, 0.63 eV higher; Cr–N (3.49 Å) from a pushed guess, 0.80 eV higher; Cr–N (3.49 Å) from its first guess, 0.86 eV higher; Cr–N (3.46 Å) from a pushed guess, 0.97 eV higher. That comparison is only on the relaxation's coarser k-points. Cr–N (2.05 Å) and Cr–N (2.06 Å) don't count, since on relaxing one of the two atoms goes back to its own site. The relaxation kept any symmetry that the pair has, which may be all that stops its atoms from going back.", "The remaining notes are on the crystal's structure and ground state.", "The crystal lies 333 meV per atom above another structure of this formula, a measured one (COD 9016422) in space group Fm-3m.", "In its magnetic order, a distortion strains the crystal by up to 0.8% and shifts atoms by up to 0.05 Å, which is averaged out in the structure that is given."]}, "run_times": {"this_property": ["The learned potential PET-OMat, relaxations of a supercell with an antisite pair, 2 runs (80 atoms): 70 s (3 defect positions) and 81 s (2 defect positions) on 16 vCPUs (AMD EPYC).", "r²SCAN relaxation in a fixed cell, 7 runs (80 atoms, 3×3×3 k-mesh, spin-polarised): from 3.1 min (6 steps) to 14 min (25 steps) on 16 vCPUs (AMD EPYC), summing to 57 min.", "r²SCAN single point, 11 runs (spin-polarised): from 19 s (8 atoms, 2,160 k-points) to 15 min (80 atoms, 6×6×6 k-mesh) on 16 vCPUs (AMD EPYC), summing to 40 min.", "r²SCAN single point (8 atoms, 270 k-points, spin-polarised): 16 s on 4 vCPUs (AMD EPYC).", "r²SCAN relaxation in a fixed cell, with its SCF unconverged, 2 runs (80 atoms, 3×3×3 k-mesh, spin-polarised): 54 min and 77 min (4 steps) on 16 vCPUs (AMD EPYC).", "r²SCAN relaxation in a fixed cell, 2 runs (80 atoms, 3×3×3 k-mesh, spin-polarised, 11 steps): 4.3 to 4.6 h each on 32 vCPUs (AMD EPYC).", "Together these used 344 vCPU-hours.", "Its runs, timed or not, include those on the perfect crystal."]}}